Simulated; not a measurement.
{"conductor": "Pt2Si (space group I4/mmm)", "space_group": "I4/mmm (139)", "shape": "a free-standing wire along [110]", "atoms_in_the_bare_cut's_repeat": "Pt8Si4", "nominal_diameter_nm_at_r²SCAN's_lattice": 0.65, "series": ["The wires of Pt2Si (space group I4/mmm) along [110]"], "about": "The ballistic conductance counts the channels that are open along the current, with the atoms at rest. It's the most that this perfect periodic structure could pass, with ideal contacts, and isn't a resistivity: a real line conducts far less once it's longer than a mean free path, and roughness can scatter its surface's states most.", "method": "Plane-wave PAW DFT in VASP, in r²SCAN, PBEsol, RPBE and PBEsol+SOC, at 450 eV, with the datasets Si and Pt, about 11 Å of vacuum and no dipole correction. The structure is r²SCAN's, and in PBEsol and RPBE it's scaled evenly to that method's own bulk volume, without being relaxed again. PBEsol+SOC adds spin–orbit coupling to PBEsol's converged potential, without further self-consistency. The self-consistent run, which gives the work function, has a Gaussian smearing of 0.06 eV, and k-points that span 60 Å or more. In its fixed potential we took the bands and their slopes at 52 k-points in r²SCAN, on a mesh that is 6 times as fine near the Fermi level. Our own script then continued each level linearly across its cell of that mesh, found the chemical potential at 300 K, and averaged the number of open channels over the electrons' energies. The bulk's values are calculated likewise, along the same direction. The nominal diameter and cross-section are those of a cylinder that holds the conductor's atoms at the bulk's mean volume for an atom. The excess energy is at 0 K, over as much of the bulk crystal as its atoms make. 1 fΩ m² is 10⁻¹⁵ Ω m², and one quantum is 77.5 µS.", "structure_found_by": "Of the round cuts of about this diameter through the crystal, we took the one that breaks the fewest bonds for its girth and keeps near the formula, by a count of bonds and not by DFT. It keeps r²SCAN's bulk lattice along its axis, in the shortest repeat. PBEsol relaxed all its atoms, both as cut and from a shaken start with no symmetry. The shaken one ended 0.625 eV lower, and r²SCAN then relaxed that. Longer repeats and other packings weren't searched, so it needn't be the lowest form, and a real wire might reconstruct or break up. r²SCAN's relaxation has 0.1 eV of smearing, and k-points that span 80 Å or more. With those it also tried a start with parallel moments and one with mixed signs. No moment of 0.1 μB stayed that lowers the cell by 3 meV, so the final runs start with no spin. r²SCAN was also searched again with its final run's settings, from parallel and mixed moments, and the lowest settled state is taken if it's over 3 meV lower, in that method alone and with no further relaxation.", "tests": "Our sums gave free electrons' exact conductance within 1% in one, two and three dimensions, but they can miscount at a node or a small gap, usually upwards, unless the mesh there is very fine. Several metals' bulk conductances are within about 1% of those that a second code, our DFT code, gave by another method, and CoSi's and CuAl2's within 3%. A finer mesh moved most tested bulks' by at most about 1%. In six wires, of Cu, Ru, Mo, NiAl, CoSi and NbAs, a cutoff of 600 eV, 5 Å more vacuum or denser k-points in the self-consistent run moved r²SCAN's conductance by at most 1.3%, its excess energy by 0.2% and its work function by 0.09 eV (2%). Two other settings matter more. ", "lab_check": "The conductance hasn't been checked against measurements. The work functions missed our check, on 24 clean faces of ten elements, in films of 1.5 nm or more, against Derry, Kern and Worth's recommended values (as arXiv:1902.07811 quotes them). On average r²SCAN's were 0.28 eV (5.9%) off, PBEsol's 0.20 eV (4.2%) and RPBE's 0.41 eV (8.7%), mostly too low, where our mark was 5%. Their changes between faces were 38 to 43% off, against a mark of 35%, though about 89% had the right sign.", "doubts": ["Some of these results are doubtful; see the notes after them."], "results": {"r²SCAN": {"ballistic_conductance_along": {"[110]": {"in_quanta_of_2e2_over_h": 1.22, "per_area_of_the_cross_section_per_fOhm_m2": 0.283, "the_bulk's_per_fOhm_m2": 0.539, "over_the_bulk's": 0.525, "quanta_with_the_chemical_potential_shifted_by_eV": {"-0.2": 2.06, "-0.1": 2.49, "+0.1": 2.02, "+0.2": 2.87}, "conductivity_over_the_bulk's_if_all_states_had_one_lifetime": 0.279}}, "gap_eV": 0.05, "density_of_states_at_the_chemical_potential_per_eV_and_atom_of_the_conductor": 0.231, "the_bulk's_density_of_states": 0.236, "work_function_eV": 4.86, "excess_energy_eV_per_atom": 1.054, "excess_energy_per_nominal_surface_J_m2": 1.77}, "PBEsol": {"lengths_scaled_by": 0.9962, "ballistic_conductance_along": {"[110]": {"in_quanta_of_2e2_over_h": 1.44, "per_area_of_the_cross_section_per_fOhm_m2": 0.339, "the_bulk's_per_fOhm_m2": 0.541, "over_the_bulk's": 0.626, "quanta_with_the_chemical_potential_shifted_by_eV": {"-0.2": 2.15, "-0.1": 2.59, "+0.1": 2.3, "+0.2": 2.96}, "conductivity_over_the_bulk's_if_all_states_had_one_lifetime": 0.357}}, "gap_eV": 0.03, "density_of_states_at_the_chemical_potential_per_eV_and_atom_of_the_conductor": 0.261, "the_bulk's_density_of_states": 0.248, "work_function_eV": 4.91, "excess_energy_eV_per_atom": 1.123, "excess_energy_per_nominal_surface_J_m2": 1.91}, "RPBE": {"lengths_scaled_by": 1.0118, "ballistic_conductance_along": {"[110]": {"in_quanta_of_2e2_over_h": 1.31, "per_area_of_the_cross_section_per_fOhm_m2": 0.298, "the_bulk's_per_fOhm_m2": 0.533, "over_the_bulk's": 0.56, "quanta_with_the_chemical_potential_shifted_by_eV": {"-0.2": 2.01, "-0.1": 2.22, "+0.1": 2.07, "+0.2": 2.87}, "conductivity_over_the_bulk's_if_all_states_had_one_lifetime": 0.284}}, "gap_eV": 0.04, "density_of_states_at_the_chemical_potential_per_eV_and_atom_of_the_conductor": 0.303, "the_bulk's_density_of_states": 0.258, "work_function_eV": 4.72, "excess_energy_eV_per_atom": 0.816, "excess_energy_per_nominal_surface_J_m2": 1.34}, "PBEsol+SOC": {"lengths_scaled_by": 0.9962, "ballistic_conductance_along": {"[110]": {"in_quanta_of_2e2_over_h": 1.42, "per_area_of_the_cross_section_per_fOhm_m2": 0.333, "the_bulk's_per_fOhm_m2": 0.515, "over_the_bulk's": 0.646, "quanta_with_the_chemical_potential_shifted_by_eV": {"-0.2": 2.16, "-0.1": 1.46, "+0.1": 2.44, "+0.2": 2.94}, "conductivity_over_the_bulk's_if_all_states_had_one_lifetime": 0.293}}, "density_of_states_at_the_chemical_potential_per_eV_and_atom_of_the_conductor": 0.337, "the_bulk's_density_of_states": 0.263}}, "agreement_on_the_conductance_per_area": {"[110]": {"range_across_methods_as_percent_of_their_mean": 18, "it_is": "below the bulk's in every method"}}, "inside_the_wire": {"about": "In r²SCAN. The shares of the conductance along [110] weigh each state by its projections on the atoms' spheres, which favour d orbitals.", "a_bond_joins_atoms_of_the_ideal_cut_within_A": 2.97, "percent_of_the_bulk's_bonds_lost": 33, "mean_change_in_a_bond's_length_percent": -0.2, "widest_distance_across_between_nuclei_A": 4.5, "percent_of_atoms_that_lost_a_bond": 92, "percent_of_the_conductance_on_those": 97}, "structure_in_r²SCAN": {"repeat_A": [[5.5815, 0.0, 0.0]], "currents'_directions": {"[110]": [1.0, 0.0, 0.0]}, "atoms_A": [["Si", -0.001, 4.153, 7.447], ["Pt", 4.151, 5.793, 8.483], ["Pt", 1.266, 5.795, 8.637], ["Pt", 4.313, 2.513, 8.641], ["Pt", 1.429, 2.511, 8.483], ["Pt", 3.594, 5.25, 5.139], ["Pt", 1.996, 3.04, 5.137], ["Pt", 0.741, 5.332, 5.542], ["Pt", 4.85, 2.958, 5.548], ["Si", 2.787, 4.153, 9.346], ["Si", 2.564, 6.244, 6.794], ["Si", 3.021, 2.052, 6.798]]}, "notes_on_the_results": {"doubts": ["An atom moved by 0.7 Å from the ideal cut, so this has partly rebuilt itself, and may no longer have the named faces or the crystal's packing.", "In r²SCAN, PBEsol and RPBE it has a gap, so only thermal carriers conduct, and their number is very unsure, as these functionals usually underestimate gaps. The work function is then counted from within that gap.", "In PBEsol+SOC the conductance changes by over half within 0.1 eV of the chemical potential, so a small error in the levels would move it much."]}, "run_times": ["r²SCAN relaxation of a bulk crystal, in VASP, 2 runs (3 atoms): 96 to 104 s each on 16 vCPUs (AMD EPYC, Intel Xeon).", "r²SCAN bands of a bulk crystal, in VASP (3 atoms): 668 s on 32 vCPUs (AMD EPYC).", "PBEsol relaxation of a bulk crystal, in VASP, 2 runs (3 atoms): 15 to 35 s each on 16 vCPUs (AMD EPYC).", "PBEsol bands of a bulk crystal, in VASP (3 atoms): 210 s on 32 vCPUs (AMD EPYC).", "RPBE relaxation of a bulk crystal, in VASP, 2 runs (3 atoms): 19 to 112 s each on 16 vCPUs (AMD EPYC, Intel Xeon).", "RPBE bands of a bulk crystal, in VASP (3 atoms): 232 s on 32 vCPUs (Intel Xeon).", "PBEsol bands with spin–orbit coupling of a bulk crystal, in VASP (3 atoms): 2,504 s on 32 vCPUs (AMD EPYC).", "PBEsol relaxation of a wire, in VASP, which ended unfinished (12 atoms): 463 s on 32 vCPUs (AMD EPYC).", "PBEsol relaxation of a wire, in VASP, 2 runs (12 atoms): 65 to 142 s each on 32 vCPUs (AMD EPYC, Intel Xeon).", "r²SCAN relaxation of a wire, in VASP (12 atoms): 391 s on 32 vCPUs (Intel Xeon).", "r²SCAN single point of a wire, in VASP, 4 runs (12 atoms): 154 to 415 s each on 32 vCPUs (AMD EPYC, Intel Xeon).", "r²SCAN bands of a wire, in VASP (12 atoms): 406 s on 32 vCPUs (AMD EPYC).", "r²SCAN single point of a bulk crystal, in VASP (3 atoms): 176 s on 16 vCPUs (AMD EPYC).", "PBEsol bands of a wire, in VASP (12 atoms): 348 s on 32 vCPUs (AMD EPYC).", "PBEsol single point of a bulk crystal, in VASP (3 atoms): 48 s on 16 vCPUs (AMD EPYC).", "RPBE bands of a wire, in VASP (12 atoms): 313 s on 32 vCPUs (AMD EPYC).", "RPBE single point of a bulk crystal, in VASP (3 atoms): 72 s on 16 vCPUs (Intel Xeon).", "PBEsol bands with spin–orbit coupling of a wire, in VASP (12 atoms): 830 s on 32 vCPUs (AMD EPYC)."]}